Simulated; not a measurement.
{"formula": "Cu2GaAlSe2S2", "space_group": "C2", "property": "point defect", "of": {"defect": "F on Se's site"}, "method": {"name": "HSE06 supercell at one k-point, with the atoms held where r²SCAN left them after a search in PBEsol, and corrected for its size", "program": "VASP 6.6.1, with our DFT code for the band gap and the permittivities, and pydefect 0.10.1 for the correction"}, "notes": ["Charges from +1 to −1 were calculated, in a supercell of 48 atoms whose images lie 10.2 Å apart. There, at one mean-value k-point, away from Γ, VASP relaxed eleven defect structures with PBEsol, and then, with r²SCAN, the best at each charge that the defect held. A relaxation stops, often at its first step in the second functional, once it is predicted to gain under 4 meV more in the first or 8 meV in the second, and that gain is counted. One that runs out of steps may have up to 50 meV left. The size correction (after Kumagai and Oba) uses a static permittivity of 9.2 to 9.9 by axis.", "Only the nearest neighbours are listed, so longer bonds may be left out.", "The remaining notes are on the crystal's structure and ground state.", "r²SCAN puts Cu's and Ag's filled d levels too high, so such a compound's gap is typically 0.6 to 1.1 eV too narrow, and can close."], "structure": {"cell": {"a": 7.705, "b": 10.788, "c": 5.462, "beta": 135.1}, "sites": [["Cu", "2a", 0, 0, 0], ["Cu", "2b", 0, 0.2795, 0.5], ["Ga", "2a", 0, 0.5131, 0], ["Al", "2b", 0, 0.7711, 0.5], ["Se", "4c", 0.2442, 0.1417, 0.9971], ["S", "4c", 0.249, 0.8897, 0.5072]], "relaxed_in": "r²SCAN", "starting_structure": "a calculated one from the Materials Project"}, "values": {"host_band_gap_eV": 2.17, "stable_charges": [1, -1], "transition_levels": [{"charges": "+1/-1", "above_valence_band_eV": 1.09, "below_conduction_band_eV": 1.08}]}, "ground_state": {"method": "r²SCAN", "program": "our DFT code", "energy_above_hull_meV_per_atom": 30, "magnetic_order": "none"}, "notes_on_the_results": {"notes": ["VASP then ran HSE06 on four of the defect's structures and on the perfect cell, with the atoms held. Those are the states that were stable in r²SCAN or might become so, and the hybrid hasn't tested any other charge. The valence-band top is the perfect cell's highest level, moved by r²SCAN's step from its k-point to the true top, and the gap of 2.2 eV is HSE06's by our DFT code.", "As the Fermi level rises through the gap, the defect's charge goes from +1 to −1. (+1/−1) lies 1.09 eV above the valence-band top and 1.08 eV below the conduction-band bottom. It takes more than one electron at once (negative U), and there the charge 0 lies 0.15 eV higher.", "Counting from the valence-band top, the study from r²SCAN's energies, in the same gap, has (+1/−1) at 1.09 eV.", "At a charge of +1, it has 1 Al at 1.77 Å and 1 Ga at 2.20 Å, where Se had 1 Al at 2.39 Å, 1 Ga at 2.40 Å and 2 Cu at 2.43 Å (of which 2 Cu are now 3.45 to 3.57 Å away), and lies 0.9 Å off the site. At a charge of −1, it has 1 Al at 1.69 Å and 1 Cu at 2.51 Å, where Se had 1 Al at 2.39 Å, 1 Ga at 2.40 Å and 2 Cu at 2.43 Å (of which 1 Cu is now 3.10 Å away and 1 Ga is now 2.79 Å away), and lies 1.1 Å off the site, and one Ga atom has moved 0.8 Å towards the defect's site."], "on_the_method": {"known_error": "Twenty donors' levels were 0.13 eV from measured ones on average, but the eight deeper than 0.1 eV were 0.3 off and the worst 1.2."}}, "run_times": {"this_property": ["Our DFT code, r²SCAN single point (8 atoms, 75 k-points): 11 s on 4 vCPUs (Intel Xeon 6975P-C).", "Our DFT code, HSE06 single point with band energies (8 atoms, 112 k-points, bands at 3 k-points): 2.0 min on 16 vCPUs (AMD EPYC).", "Our DFT code, r²SCAN single point with band energies (8 atoms, 128 k-points, bands at 4 k-points): 14 s on 4 vCPUs (AMD EPYC).", "Our DFT code, r²SCAN DFPT Γ-point phonons, permittivity and Born charges with their ground state (8 atoms, 128 k-points, further k-points of its own for the field's response): 93 s on 16 vCPUs (AMD EPYC).", "pydefect, finite-size charge corrections, 15 runs: 2 to 4 s each on 4 vCPUs (AMD EPYC), summing to 41 s.", "Its runs, timed or not, include those on the perfect crystal, and the semilocal search for the defect's structures."]}}